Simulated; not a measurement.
{"formula": "BaNiRu2O8", "space_group": "C2/m", "property": "relaxed structure and formation energy", "method": {"name": "r²SCAN+U (U = 2.4 eV on Ni)", "program": "dft", "known_error": "On oxides and halides with a U in our tests, it missed measured formation enthalpies by 0.03 eV per atom and volumes by 1% on average. Its competing phases and elements may have used any of our builds. Put on one zero, their energies agreed within 0.13 meV per atom in nine of ten, but about one magnetic run in fifty ended in another state."}, "notes": ["A learned potential took the relaxation's first steps, and DFT finished it. No distortion of lower symmetry was looked for, except any that an order of spins or orbitals brings, so the crystal may be unstable against one.", "The hull is built from a list of measured and predicted phases of these elements, in the same method. Most of those were relaxed by a learned potential and then loosely by DFT, which in a few left the potential's cell as it was.", "The energies of the metals with a U, and of O₂, F₂ and Cl₂, each have a shift that is fitted to measured formation enthalpies.", "A label such as O1 counts that element's sites, in the structure's order.", "The formation energy is relative to bcc Ba, Ni's fitted energy, hcp Ru and O₂'s fitted energy.", "Our list of phases has no other structure of this formula, so none was compared.", "Its gap is called direct or indirect in the zone of the magnetic cell, which is twice as large as the crystal's primitive cell and folds its bands.", "The calculation leaves out spin–orbit coupling, which is strong on Ru, and can change or remove the moments, and with them the order and any gap.", "r²SCAN+U can choose the wrong magnetic order, or give one to a crystal that really has none."], "caution": "Some of these results are doubtful; see the notes after them.", "structure": {"cell": {"a": 8.417, "b": 5.719, "c": 7.724, "beta": 95.92}, "sites": [["Ba", "2a", 0, 0, 0], ["Ni", "2c", 0, 0, 0.5], ["Ru", "4i", 0.3833, 0, 0.7008], ["O", "4i", 0.2362, 0, 0.5238], ["O", "4i", 0.3117, 0, 0.9087], ["O", "8j", -0.0007, 0.2408, 0.3038]], "relaxed_in": "r²SCAN+U (U = 2.4 eV on Ni)", "before_relaxation": {"source": "a calculated one from the Alexandria database", "space_group": "C2/m", "cell": {"a": 8.877, "b": 5.788, "c": 7.812, "beta": 93.25}, "sites": [["Ba", "2a", 0, 0, 0], ["Ni", "2c", 0, 0, 0.5], ["Ru", "4i", 0.3717, 0, 0.7035], ["O", "4i", 0.2274, 0, 0.5387], ["O", "4i", 0.3053, 0, 0.9165], ["O", "8j", 0.0131, 0.241, 0.304]]}}, "values": {"formation_energy_eV_per_atom": -1.444, "energy_above_hull_meV_per_atom": 88, "band_gap_eV": 0.88, "gap_is_direct": true, "least_direct_gap_eV": 0.88, "density_g_per_cm3": 4.73, "volume_Å3_per_atom": 15.41, "magnetic_order": "antiferromagnetic", "kind_of_order_is_decided_in_this_method": true, "net_moment_μB_per_formula_unit": 0.0, "dimensions_of_bonding": 3, "is_polar": false, "nearest_neighbours_Å": {"Ru–O": 1.75, "Ni–O": 1.98, "Ba–O": 2.72}, "neighbours": {"Ba": "10 O (4 at 2.72, 2 at 2.79 and 4 at 3.31 Å)", "Ni": "6 O (2 at 1.98 and 4 at 2.05 Å) [NiO₆ octahedron, angles 85 to 95°]", "Ru": "4 O (1 at 1.75, 1 at 1.77 and 2 at 1.78 Å) [RuO₄ tetrahedron, angles 105 to 115°]", "O1": "1 Ru at 1.75 Å and 1 Ni at 1.98 Å (Ru–O–Ni 134°)", "O2": "1 Ru at 1.77 Å and 3 Ba (1 at 2.79 and 2 at 3.31 Å)", "O3": "1 Ru at 1.78 Å, 1 Ni at 2.05 Å (Ru–O–Ni 128°) and 1 Ba at 2.72 Å"}, "shortest_distances_of_other_pairs_Å": {"Ni–Ru": 3.43, "Ba–Ru": 3.74, "Ru–Ru": 3.84, "Ba–Ni": 3.86}, "lowest_mixture_of_other_formulas": [{"formula": "BaRu2O6", "space_group": "P-31m", "share_of_atoms": 0.75, "formation_energy_eV_per_atom": -1.765, "structure_is_by_analogy": true}, {"formula": "Ni7O8", "space_group": "Fm-3m", "share_of_atoms": 0.179, "formation_energy_eV_per_atom": -1.166, "structure_is_from": "our own calculations"}, {"formula": "O2", "share_of_atoms": 0.071}], "energy_above_that_mixture_meV_per_atom": 88}, "notes_on_the_results": {"notes": ["Through its 10 O, Ba shares edges with 6 Ba, 2 Ni and 4 Ru, and corners with 2 Ru. Through its 6 O, Ni shares edges with 2 Ba, and corners with 6 Ru. Through its 4 O, Ru shares edges with 2 Ba, and corners with 1 Ba and 3 Ni.", "Occupations of the d shells' natural orbitals, out of 1 for each spin, with U = 2.4 eV on Ni: Ni, majority 0.99 × 3, 0.98, 0.97 and minority 0.99 × 2, 0.98, 0.18, 0.16.", "The crystal has moments on Ru, which has no U, and in our tests on such compounds the gap in r²SCAN+U was typically a third of HSE06's."]}, "run_times": {"relaxation_and_ground_state": ["The learned potential PET-OMat, first guess at the structure, which DFT may not use (12 atoms): 8 s on 4 vCPUs (AMD EPYC).", "r²SCAN+U single point, 7 runs (12 atoms): from 10 s (100 k-points, light settings) to 23 s (100 k-points, spin-polarised, light settings) on 4 vCPUs (AMD EPYC), summing to 1.9 min.", "r²SCAN+U single point, 15 runs (spin-polarised): from 9 s (12 atoms, 128 k-points, light settings) to 23 s (12 atoms, 196 k-points) on 16 vCPUs (AMD EPYC), summing to 3.7 min.", "r²SCAN+U relaxation, 3 runs (spin-polarised, 7 steps): from 18 s (12 atoms, 100 k-points) to 26 s (12 atoms, 96 k-points) on 16 vCPUs (AMD EPYC), summing to 68 s.", "r²SCAN+U single point with band energies, 2 runs (24 atoms, 98 k-points, spin-polarised): 25 s (bands at 22 k-points) and 58 s (bands at 136 k-points) on 16 vCPUs (AMD EPYC).", "Together these used 1.8 vCPU-hours."]}}